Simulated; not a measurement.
{"formula": "PdSe2Br6", "space_group": "P-1", "property": "electric field gradients and quadrupole couplings", "method": {"name": "r²SCAN+rVV10", "program": "dft", "known_error": "In our tests on 74 crystals, 83 quadrupole couplings of various elements lay typically 10% from the measured ones, and within 25% four times in five, though small ones can be far off."}, "notes": ["The gradients are for atoms at rest. Vzz is the tensor's principal value of largest size. A coupling is the size of eQVzz/h, for the isotope's tabulated quadrupole moment Q (Stone, IAEA, INDC(NDS)-0833, 2021). A site's number counts its element's sites in the structure's order."], "caution": "The crystal's structure or ground state is in some doubt; see the notes after the results.", "values": {"sites": {"Pd": {"Vzz_1e21_V_per_m2": null}, "Se": {"Vzz_1e21_V_per_m2": -57.2, "asymmetry": 0.26}, "Br1": {"Vzz_1e21_V_per_m2": 78.0, "asymmetry": 0.06, "Vzz_axis": "towards a neighbouring Se", "isotope": "79Br", "quadrupole_coupling_size_MHz": 582, "highest_NQR_line_MHz": 291}, "Br2": {"Vzz_1e21_V_per_m2": 79.8, "asymmetry": 0.06, "Vzz_axis": "towards a neighbouring Se", "isotope": "79Br", "quadrupole_coupling_size_MHz": 595, "highest_NQR_line_MHz": 298}, "Br3": {"Vzz_1e21_V_per_m2": 32.3, "asymmetry": 0.43, "Vzz_axis": "towards a neighbouring Pd", "isotope": "79Br", "quadrupole_coupling_size_MHz": 241, "highest_NQR_line_MHz": 124}}}, "structure": {"cell": {"a": 4.415, "b": 7.297, "c": 8.862, "alpha": 105.31, "beta": 98.14, "gamma": 93.31}, "sites": [["Pd", "1a", 0, 0, 0], ["Se", "2i", 0.339, 0.2281, 0.2129], ["Br", "2i", 0.0838, 0.5031, 0.2107], ["Br", "2i", 0.249, 0.191, 0.4569], ["Br", "2i", 0.3176, 0.146, 0.8478]], "relaxed_in": "r²SCAN+rVV10", "starting_structure": "a calculated one from the Materials Project"}, "ground_state": {"method": "r²SCAN+rVV10", "program": "dft", "energy_above_hull_meV_per_atom": 4, "magnetic_order": "none"}, "notes_on_the_results": {"notes": ["In 10²¹ V/m², Vzz comes out as −12.1 (asymmetry 0.53) at Pd. That isn't given as a value, since it's what is left of large parts that cancel, on which our codes have disagreed.", "By Löwdin's projections, Br1's p orbital along the axis of Vzz holds 1.24 electrons, and the two across it 1.94 each on average; Br2's p orbital along the axis of Vzz holds 1.22 electrons, and the two across it 1.94 each on average; Br3's p orbital along the axis of Vzz holds 1.61 electrons, and the two across it 1.88 each on average. These counts move charge from anions to cations, so they compare only between sites with like neighbours, and to about 0.03 electron. In our tests such counts followed large changes of a gradient, but not always those of about 10%.", "The remaining notes are on the crystal's structure and ground state.", "In our tests on crystals of molecules, so narrow a gap in r²SCAN+rVV10 was typically 25 to 40% narrower than HSE06's."]}, "run_times": {"this_property": ["r²SCAN+rVV10 single point with electric field gradients (9 atoms, 160 k-points): 10 s on 16 vCPUs (AMD EPYC).", "r²SCAN+rVV10 single point (9 atoms, 160 k-points): 13 s on 16 vCPUs (AMD EPYC).", "Together these used 6.1 vCPU-minutes."]}}